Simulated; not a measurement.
{"material": "amorphous Ho₂O₃ on Ge₇Sn", "family": "amorphous insulators on silicon, germanium and other cubic channels", "design": {"channel": "Ge7Sn", "host": "Ho", "guest": null, "share": 0.3, "nitrogen": 0}, "what": "one periodic stack of amorphous Ho₂O₃ and Ge₇Sn(001), with two interfaces", "formula": "Ho50Sn12Ge76O91", "method": "A stack is periodic, with two abrupt interfaces on Ge₇Sn(001), and has no native oxide, interlayer, hydrogen or fixed charge. The insulator has just enough extra anions to take the electrons of the faces' cut bonds. The channel is an unstrained, ordered cell of eight atoms, and not a random alloy. The insulator was melted and quenched between the faces by the learned potential PET-MAD, with every mass set to 25 u, under restraints that keep the channel whole, its back bonds free of anions, the anions apart and the film unpolarised. Then r²SCAN relaxed it for up to about eight steps at one k-point, with the channel's inner planes held, and lined up the two sides by the potentials at their atoms. The insulator's edges are medians over 6 cells of the glass alone, which PET-MAD quenched and r²SCAN relaxed. They are from PBE0 with 1/ε∞ of exact exchange, in one snapshot of PET-MAD's zero-point and 300 K vibrations. The channel's edges are HSE06's at r²SCAN's lattice, with the valence edge raised as spin–orbit coupling raises r²SCAN's. The code is our DFT code, but for the channel's lattice and spin–orbit shift and the glass's ε∞, which are VASP's.", "check_against_measurements": {"summary": "This method failed its check, against internal photoemission from one group on 12 channels and photoemission from seven groups on silicon. Between channels, a change in the insulator's conduction edge over the channel's valence edge was 0.68 eV off (root mean square), where 0.5 was allowed and predicting no change gives 0.70. A change of insulator was 0.69 eV off for electrons, against 0.64, and 0.87 for holes, against 0.92. Without silica, both were about twice as far off as predicting no change. Against internal photoemission, the conduction edges of insulators other than silica lay 0.5 eV too low on silicon, on average, and 0.5 eV too high on germanium. Barriers for holes were 0.7 eV too high on average, and Al₂O₃'s and HfO₂'s on silicon 0.9 to 2.3 eV too high. Nine of the alloy channels weren't compared, SiGe among them. The channel's gap, which the barrier for electrons subtracts, is unchecked, as are the density, the permittivity and the bonds.", "properties": {}}, "known_limit": "Where our DFT code holds a lanthanide's 4f shell in the core, it uses pslibrary's PAW files with an added f projector. That projector was set by agreement with VASP, so a repeat in VASP isn't wholly independent.", "caveats": ["The potential feels no long-range field, and it sets where the ions near the interface end up, and so the interface's dipole. Melting eight pairs again in r²SCAN moved their mean barriers by up to 0.7 eV, and the standard errors leave that out.", "A stack has a gap if r²SCAN gives it over 0.3 eV at its one k-point. The others are averaged in, and the mean is unsound if they are the majority.", "The learned potential treated Ho as Y. DFT has Ho with its 4f shell in the core, so the edges leave out any 4f levels.", "By our own rule, a cell is partly crystallised if its cations' strongest Bragg peak is over half a perfect crystal's. Glassy ones have 0.15 to 0.4 of it, and some lie between.", "The hybrid's gaps of these glasses can miss those of real films by about 2 eV either way. Silica's is 9.9 eV against a measured 8.9 (Afanas'ev and Stesmans, 2000)."], "caution": "Some of these results are doubtful; see the notes after them.", "this_stack": {"electron_barrier_ev": 2.937, "hole_barrier_ev": 2.288, "r2scan_gap_at_one_k_point_ev": 0.498}, "mean_of_all_stacks": {"electron_barrier_ev": 2.734, "hole_barrier_ev": 2.49, "percent_with_a_gap": 100.0}, "partly_crystallised": false, "strongest_bragg_peak_of_the_cations": 0.439, "mean_atom_of_the_channel_faces": {"bonds_to_insulator_anions": 2.062, "bonds_to_insulator_cations": 0.0, "bonds_along_the_face": 0.0, "share_with_under_four_bonds": 0.0}, "largest_force_left_ev_angstrom": 0.189, "quench_ps": 13.8, "structure_from_learned_potential": {"lattice_angstrom": [[11.592, 0.0, 0.0], [0.0, 11.592, 0.0], [0.0, 0.0, 33.21]], "sites_fractional": [["Ge", 0.0286, 0.0179, 0.4348], ["Ge", 0.199, 0.2475, 0.4465], ["Ge", 0.9742, 0.4923, 0.4333], ["Ge", 0.2558, 0.7784, 0.4471], ["Ge", 0.476, 0.9757, 0.4454], ["Ge", 0.7892, 0.2738, 0.4483], ["Ge", 0.538, 0.5169, 0.4351], ["Ge", 0.7424, 0.7413, 0.4475], ["Ge", 0.1128, 0.3751, 0.3934], ["Sn", 0.3678, 0.1376, 0.4031], ["Ge", 0.1419, 0.8836, 0.3934], ["Sn", 0.3659, 0.6255, 0.4], ["Ge", 0.6446, 0.3707, 0.3968], ["Sn", 0.8723, 0.1283, 0.3943], ["Ge", 0.6216, 0.8742, 0.4008], ["Sn", 0.8657, 0.6413, 0.3906], ["Ge", 0.0009, 0.2527, 0.3479], ["Ge", 0.257, 0.0077, 0.3497], ["Ge", 0.0123, 0.7622, 0.35], ["Ge", 0.2445, 0.495, 0.3514], ["Ge", 0.5063, 0.2547, 0.3537], ["Ge", 0.7407, 0.9925, 0.352], ["Ge", 0.5006, 0.7518, 0.3527], ["Ge", 0.7468, 0.4964, 0.3481], ["Ge", 0.125, 0.125, 0.3069], ["Ge", 0.375, 0.375, 0.3069], ["Ge", 0.125, 0.625, 0.3069], ["Ge", 0.375, 0.875, 0.3069], ["Ge", 0.625, 0.125, 0.3069], ["Ge", 0.875, 0.375, 0.3069], ["Ge", 0.625, 0.625, 0.3069], ["Ge", 0.875, 0.875, 0.3069], ["Ge", 0.0041, 0.9959, 0.2647], ["Ge", 0.2459, 0.2541, 0.2647], ["Ge", 0.0041, 0.4959, 0.2647], ["Ge", 0.2459, 0.7541, 0.2647], ["Ge", 0.5041, 0.9959, 0.2647], ["Ge", 0.7459, 0.2541, 0.2647], ["Ge", 0.5041, 0.4959, 0.2647], ["Ge", 0.7459, 0.7541, 0.2647], ["Ge", 0.125, 0.375, 0.2196], ["Sn", 0.375, 0.125, 0.2196], ["Ge", 0.125, 0.875, 0.2196], ["Sn", 0.375, 0.625, 0.2196], ["Ge", 0.625, 0.375, 0.2196], ["Sn", 0.875, 0.125, 0.2196], ["Ge", 0.625, 0.875, 0.2196], ["Sn", 0.875, 0.625, 0.2196], ["Ge", 0.0041, 0.2541, 0.1745], ["Ge", 0.2459, 0.9959, 0.1745], ["Ge", 0.0041, 0.7541, 0.1745], ["Ge", 0.2459, 0.4959, 0.1745], ["Ge", 0.5041, 0.2541, 0.1745], ["Ge", 0.7459, 0.9959, 0.1745], ["Ge", 0.5041, 0.7541, 0.1745], ["Ge", 0.7459, 0.4959, 0.1745], ["Ge", 0.125, 0.125, 0.1323], ["Ge", 0.375, 0.375, 0.1323], ["Ge", 0.125, 0.625, 0.1323], ["Ge", 0.375, 0.875, 0.1323], ["Ge", 0.625, 0.125, 0.1323], ["Ge", 0.875, 0.375, 0.1323], ["Ge", 0.625, 0.625, 0.1323], ["Ge", 0.875, 0.875, 0.1323], ["Ge", 0.9972, 0.0069, 0.092], ["Ge", 0.2483, 0.2549, 0.0881], ["Ge", 0.0101, 0.4949, 0.0881], ["Ge", 0.2489, 0.746, 0.0915], ["Ge", 0.5056, 0.9998, 0.0901], ["Ge", 0.746, 0.2546, 0.0871], ["Ge", 0.5076, 0.4959, 0.0869], ["Ge", 0.7429, 0.7521, 0.0893], ["Ge", 0.1389, 0.3821, 0.04], ["Sn", 0.3954, 0.1421, 0.043], ["Ge", 0.1273, 0.8822, 0.0561], ["Sn", 0.3697, 0.6211, 0.0409], ["Ge", 0.6301, 0.3767, 0.039], ["Sn", 0.8786, 0.1286, 0.0402], ["Ge", 0.6189, 0.874, 0.0449], ["Sn", 0.8775, 0.6257, 0.0443], ["Ge", 0.0031, 0.2753, 0.9956], ["Ge", 0.2634, 0.9789, 0.0126], ["Ge", 0.9946, 0.7907, 0.0093], ["Ge", 0.2707, 0.4863, 0.9845], ["Ge", 0.4956, 0.281, 0.9845], ["Ge", 0.7652, 0.9674, 0.0006], ["Ge", 0.4694, 0.7834, 0.9996], ["Ge", 0.7859, 0.4755, 0.9928], ["Ho", 0.8662, 0.8182, 0.778], ["Ho", 0.0712, 0.9705, 0.8361], ["O", 0.8592, 0.8136, 0.7119], ["O", 0.5615, 0.4475, 0.7931], ["Ho", 0.8979, 0.688, 0.9296], ["Ho", 0.3793, 0.4053, 0.5259], ["O", 0.5028, 0.7436, 0.6622], ["O", 0.3638, 0.9923, 0.6456], ["O", 0.1936, 0.1608, 0.6239], ["Ho", 0.9003, 0.555, 0.5987], ["O", 0.0391, 0.1564, 0.8345], ["O", 0.219, 0.3344, 0.49], ["O", 0.2755, 0.7579, 0.8827], ["O", 0.4546, 0.2198, 0.6451], ["O", 0.318, 0.487, 0.8469], ["O", 0.5096, 0.1761, 0.7403], ["Ho", 0.7117, 0.5198, 0.7636], ["Ho", 0.3456, 0.0581, 0.7615], ["Ho", 0.1874, 0.2761, 0.8284], ["O", 0.2531, 0.0044, 0.5579], ["O", 0.9617, 0.8921, 0.5576], ["O", 0.4842, 0.9777, 0.7993], ["O", 0.3437, 0.8827, 0.7305], ["Ho", 0.2377, 0.1463, 0.9307], ["Ho", 0.5595, 0.3068, 0.6931], ["O", 0.0226, 0.6339, 0.5558], ["Ho", 0.9864, 0.5186, 0.7949], ["Ho", 0.5164, 0.82, 0.7575], ["O", 0.063, 0.7345, 0.966], ["O", 0.4225, 0.1795, 0.9482], ["O", 0.7653, 0.786, 0.8978], ["O", 0.5522, 0.4811, 0.6484], ["O", 0.6896, 0.2045, 0.5938], ["Ho", 0.1914, 0.6498, 0.5961], ["Ho", 0.0842, 0.4636, 0.5239], ["O", 0.7621, 0.5421, 0.9444], ["O", 0.1946, 0.1341, 0.7262], ["O", 0.3806, 0.6613, 0.7606], ["O", 0.2379, 0.004, 0.8893], ["O", 0.868, 0.9461, 0.8344], ["O", 0.5387, 0.9574, 0.8853], ["Ho", 0.4866, 0.6469, 0.6061], ["Ho", 0.8501, 0.2128, 0.8251], ["Ho", 0.5214, 0.263, 0.8032], ["Ho", 0.5863, 0.7307, 0.8952], ["O", 0.6803, 0.1513, 0.6792], ["O", 0.9943, 0.9825, 0.6611], ["O", 0.5894, 0.9313, 0.7054], ["O", 0.3779, 0.864, 0.465], ["Ho", 0.9992, 0.7664, 0.5083], ["O", 0.185, 0.7726, 0.493], ["O", 0.0342, 0.5764, 0.4722], ["Ho", 0.8462, 0.9559, 0.9022], ["Ho", 0.5913, 0.1211, 0.9149], ["O", 0.0016, 0.5761, 0.8978], ["O", 0.6968, 0.8958, 0.7749], ["Ho", 0.764, 0.8421, 0.5773], ["Ho", 0.9094, 0.0625, 0.5262], ["O", 0.5112, 0.4604, 0.483], ["O", 0.2333, 0.5055, 0.9336], ["O", 0.4644, 0.2615, 0.5547], ["Ho", 0.5484, 0.0295, 0.648], ["O", 0.5119, 0.7573, 0.8329], ["O", 0.1622, 0.371, 0.6618], ["O", 0.3506, 0.7482, 0.5793], ["O", 0.8771, 0.8664, 0.9804], ["O", 0.3449, 0.8708, 0.9836], ["Ho", 0.9923, 0.7813, 0.6654], ["Ho", 0.4551, 0.5737, 0.6994], ["O", 0.6388, 0.6245, 0.4561], ["O", 0.0247, 0.4606, 0.7345], ["O", 0.1684, 0.011, 0.9722], ["O", 0.5031, 0.5054, 0.5615], ["Ho", 0.6821, 0.0712, 0.7388], ["O", 0.8411, 0.6357, 0.7905], ["O", 0.3063, 0.6169, 0.654], ["Ho", 0.6964, 0.7869, 0.6793], ["O", 0.7387, 0.487, 0.5708], ["O", 0.531, 0.7433, 0.955], ["O", 0.9154, 0.2555, 0.6606], ["O", 0.1393, 0.7323, 0.7072], ["O", 0.1507, 0.8194, 0.626], ["O", 0.244, 0.9369, 0.8062], ["O", 0.8272, 0.7199, 0.628], ["Ho", 0.3561, 0.1316, 0.5929], ["O", 0.8501, 0.3752, 0.788], ["O", 0.6195, 0.2956, 0.9512], ["Ho", 0.6582, 0.9801, 0.8311], ["Ho", 0.0278, 0.0427, 0.7226], ["Ho", 0.1752, 0.6, 0.8675], ["Ho", 0.5985, 0.3715, 0.5966], ["Ho", 0.4512, 0.5819, 0.8169], ["O", 0.8795, 0.1403, 0.7458], ["O", 0.0386, 0.9085, 0.7703], ["O", 0.9066, 0.3861, 0.9741], ["O", 0.9659, 0.9413, 0.475], ["O", 0.0768, 0.4222, 0.8433], ["O", 0.4013, 0.4008, 0.9704], ["O", 0.614, 0.7284, 0.5637], ["O", 0.0997, 0.1348, 0.4632], ["Ho", 0.3901, 0.3996, 0.8984], ["Ho", 0.2048, 0.7803, 0.7656], ["O", 0.5392, 0.2867, 0.8724], ["O", 0.6181, 0.6622, 0.7308], ["O", 0.0699, 0.2453, 0.9486], ["O", 0.716, 0.0185, 0.9541], ["O", 0.3435, 0.2082, 0.8041], ["Ho", 0.6133, 0.1249, 0.5384], ["Ho", 0.2834, 0.2488, 0.6814], ["O", 0.0425, 0.5952, 0.6422], ["O", 0.7605, 0.2007, 0.4934], ["O", 0.84, 0.3423, 0.8774], ["O", 0.5011, 0.0118, 0.5773], ["Ho", 0.3885, 0.8945, 0.5403], ["Ho", 0.0512, 0.2825, 0.6183], ["Ho", 0.1812, 0.8548, 0.9288], ["O", 0.718, 0.3967, 0.7151], ["O", 0.9679, 0.1263, 0.5846], ["Ho", 0.6767, 0.4072, 0.8997], ["O", 0.2437, 0.2845, 0.8885], ["O", 0.8912, 0.3869, 0.4628], ["O", 0.7994, 0.7349, 0.4976], ["O", 0.9909, 0.4017, 0.5738], ["Ho", 0.1034, 0.9895, 0.6017], ["O", 0.2399, 0.5002, 0.5549], ["O", 0.1177, 0.6594, 0.8085], ["Ho", 0.6461, 0.5808, 0.5259], ["Ho", 0.3142, 0.8255, 0.6667], ["Ho", 0.817, 0.1149, 0.6316], ["O", 0.5474, 0.542, 0.8832], ["Ho", 0.8878, 0.3224, 0.7216], ["O", 0.7465, 0.1031, 0.8774], ["Ho", 0.3761, 0.906, 0.8525], ["Ho", 0.0021, 0.3886, 0.9037], ["O", 0.0193, 0.8804, 0.8968], ["O", 0.7511, 0.0021, 0.5447], ["Ho", 0.1499, 0.5361, 0.6908], ["O", 0.6785, 0.1514, 0.8012], ["O", 0.3905, 0.3955, 0.709], ["O", 0.5131, 0.0173, 0.494], ["O", 0.7154, 0.9379, 0.6314]]}, "structure_after_r2scan": {"lattice_angstrom": [[11.592, 0.0, 0.0], [0.0, 11.592, 0.0], [0.0, 0.0, 33.21]], "sites_fractional": [["Ge", 0.0291, 0.0123, 0.4363], ["Ge", 0.2017, 0.2427, 0.4459], ["Ge", 0.9675, 0.4782, 0.4336], ["Ge", 0.256, 0.7801, 0.4448], ["Ge", 0.4783, 0.9709, 0.4482], ["Ge", 0.7652, 0.2726, 0.4437], ["Ge", 0.5293, 0.5155, 0.4319], ["Ge", 0.7363, 0.7343, 0.4409], ["Ge", 0.1106, 0.3673, 0.3939], ["Sn", 0.3725, 0.1337, 0.4047], ["Ge", 0.1432, 0.8863, 0.3929], ["Sn", 0.3606, 0.6251, 0.3983], ["Ge", 0.6371, 0.375, 0.3932], ["Sn", 0.8689, 0.1219, 0.3972], ["Ge", 0.6169, 0.8744, 0.3997], ["Sn", 0.8729, 0.6336, 0.3899], ["Ge", 0.9961, 0.2469, 0.3485], ["Ge", 0.2582, 0.0087, 0.3494], ["Ge", 0.0137, 0.7625, 0.3494], ["Ge", 0.2396, 0.4912, 0.3506], ["Ge", 0.5041, 0.2534, 0.352], ["Ge", 0.74, 0.9923, 0.3513], ["Ge", 0.499, 0.7508, 0.3517], ["Ge", 0.747, 0.4974, 0.3466], ["Ge", 0.125, 0.125, 0.3069], ["Ge", 0.375, 0.375, 0.3069], ["Ge", 0.125, 0.625, 0.3069], ["Ge", 0.375, 0.875, 0.3069], ["Ge", 0.625, 0.125, 0.3069], ["Ge", 0.875, 0.375, 0.3069], ["Ge", 0.625, 0.625, 0.3069], ["Ge", 0.875, 0.875, 0.3069], ["Ge", 0.0041, 0.9959, 0.2647], ["Ge", 0.2459, 0.2541, 0.2647], ["Ge", 0.0041, 0.4959, 0.2647], ["Ge", 0.2459, 0.7541, 0.2647], ["Ge", 0.5041, 0.9959, 0.2647], ["Ge", 0.7459, 0.2541, 0.2647], ["Ge", 0.5041, 0.4959, 0.2647], ["Ge", 0.7459, 0.7541, 0.2647], ["Ge", 0.125, 0.375, 0.2196], ["Sn", 0.375, 0.125, 0.2196], ["Ge", 0.125, 0.875, 0.2196], ["Sn", 0.375, 0.625, 0.2196], ["Ge", 0.625, 0.375, 0.2196], ["Sn", 0.875, 0.125, 0.2196], ["Ge", 0.625, 0.875, 0.2196], ["Sn", 0.875, 0.625, 0.2196], ["Ge", 0.0041, 0.2541, 0.1745], ["Ge", 0.2459, 0.9959, 0.1745], ["Ge", 0.0041, 0.7541, 0.1745], ["Ge", 0.2459, 0.4959, 0.1745], ["Ge", 0.5041, 0.2541, 0.1745], ["Ge", 0.7459, 0.9959, 0.1745], ["Ge", 0.5041, 0.7541, 0.1745], ["Ge", 0.7459, 0.4959, 0.1745], ["Ge", 0.125, 0.125, 0.1323], ["Ge", 0.375, 0.375, 0.1323], ["Ge", 0.125, 0.625, 0.1323], ["Ge", 0.375, 0.875, 0.1323], ["Ge", 0.625, 0.125, 0.1323], ["Ge", 0.875, 0.375, 0.1323], ["Ge", 0.625, 0.625, 0.1323], ["Ge", 0.875, 0.875, 0.1323], ["Ge", 0.9996, 0.0034, 0.0916], ["Ge", 0.2499, 0.2532, 0.088], ["Ge", 0.0108, 0.4948, 0.0878], ["Ge", 0.2498, 0.7425, 0.0909], ["Ge", 0.5062, 0.9995, 0.0894], ["Ge", 0.7481, 0.2511, 0.0872], ["Ge", 0.5091, 0.4934, 0.087], ["Ge", 0.7429, 0.7497, 0.0885], ["Ge", 0.1388, 0.3783, 0.04], ["Sn", 0.3905, 0.1358, 0.0411], ["Ge", 0.1257, 0.8754, 0.0548], ["Sn", 0.3741, 0.6189, 0.0396], ["Ge", 0.6263, 0.3658, 0.0392], ["Sn", 0.88, 0.124, 0.0391], ["Ge", 0.6188, 0.8726, 0.0439], ["Sn", 0.8755, 0.6206, 0.0426], ["Ge", 0.0055, 0.271, 0.9957], ["Ge", 0.26, 0.9721, 0.0113], ["Ge", 0.9922, 0.7849, 0.0072], ["Ge", 0.2779, 0.4796, 0.984], ["Ge", 0.497, 0.2689, 0.9832], ["Ge", 0.7643, 0.965, 0.9993], ["Ge", 0.4708, 0.7804, 0.9977], ["Ge", 0.7824, 0.4618, 0.994], ["Ho", 0.864, 0.8057, 0.7769], ["Ho", 0.0672, 0.9649, 0.8343], ["O", 0.8574, 0.8045, 0.7112], ["O", 0.5636, 0.4378, 0.7921], ["Ho", 0.8894, 0.6611, 0.9331], ["Ho", 0.3842, 0.4038, 0.5243], ["O", 0.4986, 0.7348, 0.6611], ["O", 0.3395, 0.9696, 0.644], ["O", 0.212, 0.172, 0.6246], ["Ho", 0.9055, 0.5554, 0.5962], ["O", 0.0403, 0.1495, 0.8301], ["O", 0.2228, 0.3293, 0.4896], ["O", 0.2627, 0.7519, 0.8805], ["O", 0.4492, 0.1904, 0.6484], ["O", 0.3183, 0.4772, 0.8469], ["O", 0.5144, 0.1654, 0.7395], ["Ho", 0.7119, 0.5058, 0.7612], ["Ho", 0.3466, 0.0462, 0.7629], ["Ho", 0.1904, 0.2674, 0.8279], ["O", 0.2666, 0.0053, 0.5598], ["O", 0.9373, 0.8495, 0.5549], ["O", 0.4837, 0.962, 0.7988], ["O", 0.3426, 0.8709, 0.7318], ["Ho", 0.2415, 0.1394, 0.9305], ["Ho", 0.5628, 0.2904, 0.6888], ["O", 0.032, 0.6201, 0.5542], ["Ho", 0.9844, 0.508, 0.7939], ["Ho", 0.5152, 0.8071, 0.7571], ["O", 0.0547, 0.7339, 0.9621], ["O", 0.4244, 0.1726, 0.9456], ["O", 0.7699, 0.7629, 0.8989], ["O", 0.5543, 0.4709, 0.6451], ["O", 0.6953, 0.2199, 0.5925], ["Ho", 0.1924, 0.6421, 0.5948], ["Ho", 0.089, 0.45, 0.526], ["O", 0.7551, 0.524, 0.9452], ["O", 0.198, 0.1252, 0.7281], ["O", 0.3806, 0.648, 0.7587], ["O", 0.2524, 0.9978, 0.8903], ["O", 0.866, 0.928, 0.833], ["O", 0.5437, 0.9451, 0.8829], ["Ho", 0.4833, 0.646, 0.6032], ["Ho", 0.8493, 0.2042, 0.8224], ["Ho", 0.5245, 0.2541, 0.8012], ["Ho", 0.5883, 0.7132, 0.8938], ["O", 0.674, 0.1318, 0.6763], ["O", 0.0278, 0.964, 0.6683], ["O", 0.5851, 0.9169, 0.7065], ["O", 0.374, 0.8639, 0.4673], ["Ho", 0.9908, 0.7404, 0.5039], ["O", 0.1725, 0.7541, 0.4866], ["O", 0.0201, 0.5538, 0.4757], ["Ho", 0.843, 0.9385, 0.9003], ["Ho", 0.5935, 0.1099, 0.9124], ["O", 0.0011, 0.56, 0.8997], ["O", 0.696, 0.8831, 0.7738], ["Ho", 0.7565, 0.8366, 0.5793], ["Ho", 0.9412, 0.021, 0.5357], ["O", 0.5079, 0.4645, 0.4809], ["O", 0.2425, 0.501, 0.933], ["O", 0.4748, 0.2654, 0.5545], ["Ho", 0.5333, 0.0077, 0.6503], ["O", 0.5062, 0.7396, 0.8334], ["O", 0.1484, 0.3555, 0.6677], ["O", 0.3478, 0.741, 0.5767], ["O", 0.8739, 0.8621, 0.9802], ["O", 0.3441, 0.8659, 0.9829], ["Ho", 0.9959, 0.7751, 0.6658], ["Ho", 0.4585, 0.56, 0.6965], ["O", 0.6241, 0.6291, 0.4513], ["O", 0.0172, 0.4566, 0.7334], ["O", 0.1668, 0.0062, 0.9709], ["O", 0.5059, 0.5104, 0.5579], ["Ho", 0.6814, 0.0602, 0.7371], ["O", 0.8395, 0.6232, 0.7883], ["O", 0.3048, 0.6026, 0.6529], ["Ho", 0.6971, 0.7762, 0.6791], ["O", 0.7424, 0.5058, 0.5651], ["O", 0.5269, 0.738, 0.9524], ["O", 0.9104, 0.2333, 0.6604], ["O", 0.1415, 0.7213, 0.7078], ["O", 0.1548, 0.8037, 0.6268], ["O", 0.2432, 0.9303, 0.8063], ["O", 0.8246, 0.7149, 0.6276], ["Ho", 0.3691, 0.1412, 0.5906], ["O", 0.849, 0.3657, 0.7861], ["O", 0.6223, 0.2832, 0.9505], ["Ho", 0.6592, 0.9721, 0.8292], ["Ho", 0.0318, 0.0359, 0.7264], ["Ho", 0.1733, 0.5873, 0.8675], ["Ho", 0.6126, 0.3862, 0.5908], ["Ho", 0.4485, 0.5687, 0.8146], ["O", 0.8781, 0.1333, 0.7468], ["O", 0.0382, 0.8949, 0.7705], ["O", 0.9048, 0.3773, 0.9746], ["O", 0.9778, 0.9297, 0.4771], ["O", 0.0776, 0.4126, 0.8423], ["O", 0.4056, 0.3921, 0.9698], ["O", 0.6014, 0.7374, 0.5605], ["O", 0.1048, 0.1293, 0.4625], ["Ho", 0.3925, 0.3898, 0.8978], ["Ho", 0.2028, 0.7708, 0.7667], ["O", 0.5422, 0.2746, 0.8711], ["O", 0.6176, 0.6469, 0.7285], ["O", 0.0745, 0.2431, 0.9491], ["O", 0.7151, 0.0096, 0.9521], ["O", 0.3476, 0.2002, 0.8036], ["Ho", 0.6242, 0.1264, 0.5387], ["Ho", 0.2828, 0.2407, 0.6831], ["O", 0.0423, 0.59, 0.6413], ["O", 0.7076, 0.217, 0.4876], ["O", 0.8405, 0.3304, 0.8755], ["O", 0.508, 0.0141, 0.5802], ["Ho", 0.4014, 0.8938, 0.543], ["Ho", 0.0493, 0.2681, 0.6204], ["Ho", 0.1768, 0.8538, 0.9267], ["O", 0.7193, 0.381, 0.7133], ["O", 0.9943, 0.0972, 0.5915], ["Ho", 0.6768, 0.3913, 0.899], ["O", 0.2423, 0.276, 0.8877], ["O", 0.8721, 0.378, 0.4589], ["O", 0.7913, 0.7262, 0.4911], ["O", 0.9935, 0.393, 0.5768], ["Ho", 0.1525, 0.9891, 0.6155], ["O", 0.2451, 0.4893, 0.5556], ["O", 0.1174, 0.6459, 0.8081], ["Ho", 0.6401, 0.5931, 0.5208], ["Ho", 0.3086, 0.8017, 0.67], ["Ho", 0.8028, 0.1079, 0.6265], ["O", 0.5481, 0.5268, 0.8835], ["Ho", 0.8894, 0.3111, 0.7203], ["O", 0.7487, 0.0899, 0.8753], ["Ho", 0.3761, 0.8936, 0.8525], ["Ho", 0.0021, 0.3739, 0.9015], ["O", 0.0237, 0.9031, 0.8955], ["O", 0.7704, 0.018, 0.5561], ["Ho", 0.1443, 0.5277, 0.6896], ["O", 0.6784, 0.1403, 0.7995], ["O", 0.3994, 0.382, 0.7062], ["O", 0.5255, 0.0021, 0.4971], ["O", 0.7073, 0.9271, 0.6333]]}, "definitions": "The barrier for holes is the channel's valence edge less the insulator's, and that for electrons is the insulator's conduction edge less the channel's. By our own rule, the glass's valence edge passes over one filled level for every 20 anions, which in oxides usually puts it 0.2 to 0.7 eV under the highest, and with nitrogen can put it further. Its conduction edge passes over up to as many empty levels that are spread over fewer than ten atoms.", "notes_on_the_results": {"caveats": ["The channel has next to no gap in this calculation, and any that the real one has would lower the barrier for electrons."]}, "run_times": ["r²SCAN and HSE06 on the channel's crystal in our DFT code (8 atoms): 55 s on 16 vCPUs (Intel Xeon).", "melt, quench and vibrations of the glass with PET-MAD, 6 runs (95 atoms): 888 to 1,069 s each on 4 vCPUs (Intel Xeon).", "r²SCAN relaxation of the glass in our DFT code, 6 runs (95 atoms): 86 to 418 s each on 16 vCPUs (AMD EPYC).", "levels of the glass in our DFT code, once with HSE06 and twice with dielectric-dependent PBE0, 6 runs (95 atoms): 182 to 625 s each on 16 vCPUs (AMD EPYC, Intel Xeon).", "melt and quench of the insulator on the channel with PET-MAD, 10 runs (229 atoms): 787 to 1,565 s each on 16 vCPUs (AMD EPYC, Intel Xeon).", "r²SCAN relaxation of the stack in our DFT code, 10 runs (229 atoms): 390 to 1,301 s each on 16 vCPUs (AMD EPYC, Intel Xeon)."]}